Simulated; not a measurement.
{"formula": "CsSCN", "space_group": "Pnma", "property": "electric field gradients and quadrupole couplings", "method": {"name": "r²SCAN+rVV10", "program": "dft", "known_error": "In our tests on 74 crystals, 83 quadrupole couplings of various elements lay typically 10% from the measured ones, and within 25% four times in five, though small ones can be far off."}, "notes": ["The gradients are for atoms at rest. Vzz is the tensor's principal value of largest size. A coupling is the size of eQVzz/h, for the isotope's tabulated quadrupole moment Q (Stone, IAEA, INDC(NDS)-0833, 2021).", "The remaining notes are on the crystal's structure and ground state.", "The gap in r²SCAN+rVV10 is typically 20 to 30% too narrow, by our tests."], "values": {"sites": {"Cs": {"Vzz_1e21_V_per_m2": -3.27, "asymmetry": 0.38, "isotope": "133Cs", "quadrupole_coupling_size_MHz": 0.271, "highest_NQR_line_MHz": 0.057}, "C": {"Vzz_1e21_V_per_m2": -3.35, "asymmetry": 0.0}, "N": {"Vzz_1e21_V_per_m2": -4.68, "asymmetry": 0.05, "Vzz_axis": "towards a neighbouring C", "isotope": "14N", "quadrupole_coupling_size_MHz": 2.31, "highest_NQR_line_MHz": 1.76}, "S": {"Vzz_1e21_V_per_m2": 21.2, "asymmetry": 0.07, "isotope": "33S", "quadrupole_coupling_size_MHz": 35.6, "highest_NQR_line_MHz": 17.8}}}, "structure": {"cell": {"a": 7.885, "b": 6.186, "c": 8.346}, "sites": [["Cs", "4c", 0.1768, 0.25, 0.1094], ["C", "4c", 0.1697, 0.25, 0.5605], ["N", "4c", 0.2845, 0.25, 0.4698], ["S", "4c", 0.0153, 0.25, 0.6906]], "relaxed_in": "r²SCAN+rVV10", "starting_structure": "a calculated one from the Materials Project"}, "ground_state": {"method": "r²SCAN+rVV10", "program": "dft", "energy_above_hull_meV_per_atom": 9, "magnetic_order": "none"}, "notes_on_the_results": {"notes": ["Among the atoms of N, Vzz lies along 2 different directions.", "By Löwdin's projections, N's p orbital along the axis of Vzz holds 1.41 electrons, and the two across it 1.21 each on average. These counts move charge from anions to cations, so they compare only between sites with like neighbours, and to about 0.03 electron. In our tests such counts followed large changes of a gradient, but not always those of about 10%."]}, "run_times": {"this_property": ["r²SCAN+rVV10 single point with electric field gradients (16 atoms, 96 k-points): 11 s on 16 vCPUs (AMD EPYC).", "r²SCAN+rVV10 single point (16 atoms, 96 k-points): 10 s on 16 vCPUs (AMD EPYC).", "Together these used 5.6 vCPU-minutes."]}}